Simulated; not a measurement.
{"formula": "MnAuZn4", "space_group": "P6/mmm", "property": "optical response and colour of a metal", "method": {"name": "r²SCAN", "program": "dft", "known_error": "In our tests on 21 metals, its reflectance near 633 nm missed the measured one by 4 percentage points in the median, but by 19 to 28 in copper, TiN and AuAl₂, and in an earlier test by 38 in VN."}, "notes": ["The spectrum is that of independent particles, without local fields or spin–orbit coupling. The free electrons' damping isn't calculated, but taken as 0.1 eV. The transitions between bands are smeared by 0.1 eV, and their lifetimes, which would smooth peaks and dips, are left out.", "A reflectance is a flat surface's at normal incidence, and the colour is that of its mirror reflection in daylight. They and ε are means over polarisations. The film is free-standing and has that mean ε, and the sunlight is AM1.5G. The sphere is far smaller than the wavelength, and a value for a range is a mean over photon energy. The dip is the lowest clear local minimum from 390 to 750 nm, and its place is only rough.", "These are the figures of the magnetic order that is given, and can change much with that order. The plasma energy and colour can be far off if the moments are false.", "The lowest plasmon is taken as the first energy at which ε₁ rises through zero with an ε₂ under 2, or under 5 if that zero is sharp. The strongest peak of energy loss can lie far higher. Over 8 eV ε₁ often grazes zero, so the plasmon can be many eV wide, and another zero could have counted. Its energy hasn't been tested against measurement.", "The remaining notes are on the crystal's structure and ground state.", "r²SCAN can give a metal moments that are too large, or that the real one lacks, and can choose the wrong order."], "caution": "The crystal's structure or ground state is in some doubt; see the notes after the results.", "values": {"unscreened_plasma_energy_of_free_electrons_eV": 5.62, "least_unscreened_plasma_energy_over_polarisations_eV": 5.01, "polarisation_of_plasmon_and_onset": "across c", "lowest_plasmon_eV": 13.73, "interband_onset_eV": null, "reflectance_percent": {"450 nm": 64, "550 nm": 64, "633 nm": 59, "650 nm": 59}, "permittivity_at_633_nm": {"ε1": -3.8, "ε2": 23}, "dip_in_reflectance": {"wavelength_nm": 630, "reflectance_percent": 59}, "interband_ε2": {"0.5 eV": 73, "0.75 eV": 54, "1 eV": 40, "1.25 eV": 32, "1.5 eV": 28, "2 eV": 24, "3 eV": 13, "5 eV": 6.0}, "plasmonic_quality_−ε1/ε2_at_633_nm": 0.16, "colour_CIELAB": {"L*": 83, "a*": -2, "b*": -1, "C*": 3}, "sunlight_absorbed_by_an_opaque_piece_percent": 32, "daylight_through_a_10_nm_film_percent": 17, "width_of_hyperbolic_range_eV": 0.0, "absorption_of_a_small_sphere_in_water_um2_per_um3": {"400 to 700 nm": 13, "700 to 1350 nm": 4.3}, "mean_interband_ε2_from_800_to_2500_nm": 43}, "structure": {"cell": {"a": 4.325, "c": 5.419}, "sites": [["Mn", "1a", 0, 0, 0], ["Au", "1b", 0, 0, 0.5], ["Zn", "4h", "1/3", "2/3", 0.2431]], "relaxed_in": "r²SCAN", "starting_structure": "a calculated one from the Alexandria database"}, "ground_state": {"method": "r²SCAN", "program": "dft", "energy_above_hull_meV_per_atom": 36, "magnetic_order": "antiferromagnetic", "kind_of_order_is_decided_in_this_method": false}, "notes_on_the_results": {"notes": ["The free electrons' plasma energy is 5.62 eV (5.9 across c and 5.0 along c). The plasmon is given for light polarised across c, where the crystal conducts best. That polarisation's ε₁ first rises through zero at 1.96 eV, but with an ε₂ of 22 that is too damped to count as a plasmon. The lowest zero that is sharp, or has little loss, is the plasmon at 13.73 eV.", "For light polarised across c, the ε₂ of the transitions between bands is already over 1 at 0.3 eV, the lowest energy that is looked at, so no onset is given. A clear window, in which it stays under 1 just above the plasmon, is looked for only where the plasmon lies under 5 eV.", "At 633 nm, by axis, ε is −0.04 + 22i across c and −11 + 26i along c. Depending on the polarisation, it reflects 55% across c and 67% along c, a contrast of 11 points by the unrounded values.", "The absorption of a small sphere of it in water has no strong, clear peak between 0.5 and 5 eV, but rises to 80 μm² per μm³ by 5 eV. The sphere's plasmon needs ε₁ near −3.5 and a small ε₂.", "From 1.97 eV to 2.05 eV, ε₁ is negative for one polarisation and positive for another. But to count as hyperbolic it has to be larger in size than ε₂ in both, and no such range is 0.05 eV wide. Within that stretch it comes nearest at 2.00 eV, where ε is 0.26 + 23i across c and −11 + 26i along c.", "The remaining notes are on the crystal's structure and ground state.", "The magnetic order is undecided, since the lowest states are too close to rank with confidence."]}, "run_times": {"this_property": ["r²SCAN single point with independent-particle optics (12 atoms, 720 k-points, 149 bands, k·p interpolation between the k-points, spin-polarised): 70 s on 16 vCPUs (AMD EPYC)."]}}